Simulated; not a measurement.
{"formula": "SmGa", "space_group": "Cmcm", "property": "magnetic moments under pressure", "method": {"name": "r²SCAN, from cells of slightly less and more volume with the shape and atoms relaxed, at 0 K", "program": "our DFT code", "known_error": "In our tests of r²SCAN on three strongly magnetic metals, the net moment's fall with pressure was within 12% of the measured one in two of them, but three times too small in YFe₂, and in 29 crystals whose d ln m/d ln V was 1 or more, another meta-GGA found no magnetic order in half, and typically differed by a factor of two in the rest; none of those tests used our PAW files with 4f in the core."}, "notes": ["The remaining notes are on the crystal's structure and ground state.", "Sm is calculated as trivalent, with its 4f electrons held in the core, so their moment and levels are left out. Its PAW file is pslibrary's, regenerated with an added f projector that was set by agreement with VASP."], "caution": "The crystal's structure or ground state is in some doubt; see the notes after the results.", "structure": {"cell": {"a": 4.412, "b": 11.103, "c": 4.135}, "sites": [["Sm", "4c", 0, 0.1397, 0.25], ["Ga", "4c", 0, 0.4283, 0.25]], "relaxed_in": "r²SCAN", "starting_structure": "a calculated one from the Materials Project"}, "values": {"log_moment_slope_with_log_volume": -0.39, "hydrostatic_bulk_modulus_GPa": 64.9}, "ground_state": {"method": "r²SCAN", "program": "our DFT code", "energy_above_hull_meV_per_atom": 0, "magnetic_order_without_4f_moments": "ferromagnetic"}, "notes_on_the_results": {"notes": ["With 2% less and more volume (steps of 0.02 in ln V), and the shape and atoms relaxed, in the same magnetic order, the pressure changes by +1.35 and −1.25 GPa, which is a bulk modulus of 64.9 GPa. Each 1% of volume changes a by 0.34%, b by 0.36% and c by 0.30%.", "The integral of the spin density's size, which is 0.17 μB per atom, changes by +0.64% when squeezed and by −0.94% when stretched, so d ln m/d ln V is −0.39. The net moment changes by +0.005 and −0.006 μB per formula unit.", "The remaining notes are on the crystal's structure and ground state.", "DFT often gives a metal weak moments, outside its 4f shells, that the real one lacks, so this one's may not be real."]}, "run_times": {"this_property": ["Our DFT code, r²SCAN relaxation in a fixed cell, 6 runs (4 atoms, 2,048 k-points, spin-polarised): from 34 s (1 step) to 56 s (3 steps) on 16 vCPUs (AMD EPYC), summing to 4.5 min."]}}